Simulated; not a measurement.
{"formula": "K3NpO2F5", "space_group": "I4_1/amd", "property": "magnetic ground state among collinear orders", "method": {"name": "r²SCAN+U (U = 1 eV on Np)", "program": "dft", "known_error": "Our tests don't give its error for the magnetic order of a compound of Np or Pu, and it can choose the wrong order, or give one to a crystal that really has none."}, "notes": ["The moments are spins alone, and a site's is that within a sphere whose radius is about 0.4 of its atom's shortest bond.", "The values with spin–orbit coupling rest on a further run, with no atom moved and the spins started along c. All the others leave it out. A small change in an actinide's spin doesn't show that the coupling matters little.", "The moments on neptunium are the spins alone, without the orbital moment, which opposes the spin and is usually as large or larger. The real moments on neptunium, and their order, may be quite different, or they may vanish.", "With spin–orbit coupling a gap in r²SCAN+U is usually too narrow, so it needn't be nearer the real one than the gap without."], "caution": "Some of these results are doubtful; see the notes after them.", "structure": {"origin_choice": 2, "cell": {"a": 9.174, "c": 18.073}, "sites": [["K", "4a", 0, 0.75, 0.125], ["K", "4b", 0, 0.25, 0.375], ["K", "16f", 0.2061, 0, 0], ["Np", "8e", 0, 0.25, 0.1477], ["O", "16h", 0, 0.0546, 0.6012], ["F", "8e", 0, 0.25, 0.0197], ["F", "16h", 0, 0.0182, 0.1034], ["F", "16h", 0, 0.1021, 0.2462]], "relaxed_in": "r²SCAN+U (U = 1 eV on Np)", "starting_structure": "a calculated one from the Materials Project"}, "values": {"magnetic_order": "ferromagnetic", "kind_of_order_is_decided_in_this_method": false, "net_moment_μB_per_formula_unit": 1.0, "magnetisation_T": 0.061, "site_moments_μB": {"Np": 0.8, "O": -0.04}, "with_spin_orbit": {"sizes_of_spin_moments_μB": {"Np": 0.72}, "net_spin_moment_μB_per_formula_unit": 0.91}, "without_it_on_the_same_k_points": {"sizes_of_spin_moments_μB": {"Np": 0.8}, "net_spin_moment_μB_per_formula_unit": 1.0}, "list_of_orders": [{"order": "spins opposed in all of the Np–Np pairs at 5.89 Å and half at 6.44 Å", "energy_meV_per_magnetic_atom": -0.1}, {"order": "spins opposed in none of the Np–Np pairs at 5.89 Å and half at 6.44 Å", "energy_meV_per_magnetic_atom": -0.1}, {"order": "spins opposed in half of the Np–Np pairs at 5.89 Å and half at 6.44 Å", "energy_meV_per_magnetic_atom": 0.0}, {"order": "spins opposed in all of the Np–Np pairs at 5.89 Å and all at 6.44 Å", "energy_meV_per_magnetic_atom": 0.0}, {"order": "parallel spins", "energy_meV_per_magnetic_atom": 0}]}, "ground_state": {"method": "r²SCAN+U", "program": "dft", "energy_above_hull_meV_per_atom": 0}, "notes_on_the_results": {"notes": ["By their coarse meshes of k-points, the list's energies can be several meV off.", "The lowest orders that were compared lie within 1 meV per magnetic atom of each other, so in this method the crystal would order only below about 10 K, if at all, unless other pairs of spins couple more strongly.", "The magnetic order is undecided, since the lowest states are too close to rank with confidence. One of them has opposed spins and no net moment, and the values are for another.", "This is the lowest state found from eight collinear starts. The list's distances and energies, per Np, are from rougher runs with fewer k-points, on the structure relaxed from parallel spins. The differences below zero are too small for those runs to tell, and the lowest had no final run. The list leaves out further states, from 0.0 up.", "The electrons with a U may settle in several states, and this is the lowest that a search found in this cell. A run that starts from free atoms' orbitals, with high parallel spins, ends instead in another insulating state. That lies 2 meV per atom above the lowest state that a search of the orbitals finds, with both on a starting guess that a learned potential had relaxed and DFT hadn't.", "The ground state's band edges weren't searched for again with spin–orbit coupling, so its gap with that may be too wide."]}}